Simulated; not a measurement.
{"formula": "Ag2SO4", "space_group": "Fddd", "property": "point defect", "of": {"defect": "Cd on Ag's site"}, "method": {"name": "DD-RSH-CAM supercell at one k-point, with the atoms held where r²SCAN left them after a search in PBEsol, and corrected for its size", "program": "VASP 6.6.1, with our DFT code for the band gap and the permittivities, and pydefect 0.10.1 for the correction", "known_error": "Seventeen donors' levels were 0.19 eV from measured ones on average, but the six deeper than 0.1 eV were 0.4 off and the worst 1.7."}, "notes": ["Charges from +1 to −1 were calculated, in a supercell of 56 atoms whose images lie 10.0 Å apart. There, at one mean-value k-point, away from Γ, VASP relaxed eleven defect structures with PBEsol, and then, with r²SCAN, the best at each charge that the defect held. A relaxation stops, often at its first step in the second functional, once it is predicted to gain under 4 meV more in the first or 8 meV in the second, and that gain is counted. One that runs out of steps may have up to 50 meV left. The size correction (after Kumagai and Oba) uses a static permittivity of 6.1 to 15.6 by axis.", "Only the nearest neighbours are listed, so longer bonds may be left out.", "In our tests on nine oxides of Zn, Cd or main-group metals, DD-RSH-CAM's gap was always wider than the measured one, by 0.7 eV on average. So this gap may be too wide, and levels may lie nearer one edge or both than is given.", "The remaining notes are on the crystal's structure and ground state.", "r²SCAN puts Cu's and Ag's filled d levels too high, so such a compound's gap is typically 0.8 to 1.5 eV too narrow, and can close."], "caution": "Some of these results are doubtful; see the notes after them.", "structure": {"origin_choice": 2, "cell": {"a": 5.573, "b": 10.963, "c": 12.541}, "sites": [["Ag", "16f", 0.125, 0.4263, 0.125], ["S", "8a", 0.125, 0.125, 0.125], ["O", "32h", 0.0267, 0.2955, 0.4436]], "relaxed_in": "r²SCAN", "starting_structure": "a measured one from the Crystallography Open Database"}, "values": {"host_band_gap_eV": 5.04, "stable_charges": [1, -1], "further_charges_may_be_stable": true, "transition_levels": [{"charges": "+1/-1", "above_valence_band_eV": 4.5, "below_conduction_band_eV": 0.55}]}, "ground_state": {"method": "r²SCAN", "program": "our DFT code", "energy_above_hull_meV_per_atom": 0, "magnetic_order": "none"}, "notes_on_the_results": {"notes": ["VASP then ran DD-RSH-CAM on three of the defect's structures and on the perfect cell, with the atoms held. Those are the states that were stable in r²SCAN or might become so, and the hybrid hasn't tested any other charge. The valence-band top is the perfect cell's highest level, moved by r²SCAN's step from its k-point to the true top, and the gap of 5.0 eV is DD-RSH-CAM's by our DFT code. DD-RSH-CAM's share of exact exchange falls from 100% at short range to 30% at long range, which is the inverse of the crystal's electronic permittivity, and is half way between at 0.3 Å.", "As the Fermi level rises through the gap, the defect's charge goes from +1 to −1. (+1/−1) lies 4.50 eV above the valence-band top and 0.55 eV below the conduction-band bottom. It takes more than one electron at once (negative U), and there the charge 0 lies 0.13 eV higher.", "Counting from the valence-band top, the study from r²SCAN's energies, in HSE06's gap of 3.0 eV, has (+1/0) at 2.65 eV. That puts (+1/0) 0.36 eV below HSE06's conduction-band bottom. That study's energy at a charge of 0 isn't plain r²SCAN's, whose self-interaction tends to spread a carrier. The trapped electron's energy is taken from its orbital, as calculated in the same structure without that carrier. Not all of that study's levels are settled.", "At a charge of +1, it has 6 O at 2.29 to 2.48 Å, where Ag had 6 O at 2.36 to 2.71 Å. At a charge of −1, it has 6 O at 2.69 to 3.11 Å and 2 Ag at 2.85 Å, where Ag had 6 O at 2.36 to 2.71 Å and 2 Ag at 3.01 Å.", "With self-interaction taken out, the study in r²SCAN traps an electron 0.36 eV from the conduction-band bottom, at a charge of 0. Methods can differ by half an eV or more on such a carrier, even on one structure.", "At a charge of −1 the extra electrons spread widely from each of the search's usual starting structures that settled in PBEsol, whose conduction band lies too low. So four distorted starting structures were relaxed again at a k-point where that band lies 1.09 eV higher. The lowest structure that kept those electrons localised was relaxed in r²SCAN at the usual k-point, and kept them there too.", "No starting structure put a second electron into the first one's distortion, so a state with two may lie lower than any here, which would deepen its level or add one.", "The remaining notes are on the crystal's structure and ground state.", "Its cell's b ends 7% longer than in the measured structure from which it began, which is beyond the usual error."]}, "run_times": {"this_property": ["Our DFT code, r²SCAN DFPT permittivity and Born charges with their ground state (14 atoms, 96 k-points, further k-points of its own for the field's response): 29 s on 16 vCPUs (AMD EPYC).", "Our DFT code, RPA@r²SCAN dielectric matrix at one q-point with its ground state (14 atoms, 3 k-points, 799 empty bands, 150 eV screening cutoff): 12 s on 16 vCPUs (AMD EPYC).", "Our DFT code, DD-RSH-CAM single point (14 atoms, 4×4×4 k-mesh): 44 s on 16 vCPUs (AMD EPYC).", "Our DFT code, DD-RSH-CAM's screened stand-in single point with band energies (14 atoms, 4×4×4 k-mesh, bands at 1 k-point): 61 s on 16 vCPUs (AMD EPYC).", "Our DFT code, r²SCAN single point (14 atoms, 4×4×4 k-mesh): 10 s on 4 vCPUs (AMD EPYC).", "Our DFT code, HSE06 single point with band energies (14 atoms, 4×4×4 k-mesh, bands at 1 k-point): 40 s on 16 vCPUs (AMD EPYC).", "Our DFT code, r²SCAN single point with band energies (14 atoms, 162 k-points, bands at 4 k-points): 15 s on 4 vCPUs (AMD EPYC).", "Our DFT code, r²SCAN DFPT Γ-point phonons, permittivity and Born charges with their ground state (14 atoms, 96 k-points, further k-points of its own for the field's response): 38 s on 16 vCPUs (AMD EPYC).", "pydefect, finite-size charge corrections, 16 runs: 2 to 4 s each on 4 vCPUs (Intel Xeon), summing to 37 s.", "Its runs, timed or not, include those on the perfect crystal, and the semilocal search for the defect's structures."]}}